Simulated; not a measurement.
{"formula": "Pb2ZrTiO6", "space_group": "R3m", "property": "a dopant's or impurity's charge states, levels and formation energy", "of": {"defect": "P on Ti's site"}, "series": ["Guests on Ti's site in Pb2ZrTiO6 (R3m)", "P on Ti's site in different crystals"], "results": {"r²SCAN": {"method": {"name": "r²SCAN supercell at one k-point, searched from several starting structures in PBEsol, corrected for its size, and set against HSE06's band edges, with the energies of the states that are stable or nearly so from a larger supercell of 130 atoms", "program": "VASP 6.6.1 for the supercells and the alignment of the band edges, and our DFT code for the host's permittivities, gap in HSE06 and competing phases, with our own scripts for the search, the relaxations and the size correction", "known_error": "As it's run here, 16 levels of single donors were 0.12 eV from measured ones on average, or 39% of their mean depth. It gave no value for 4 more, which may be the harder ones. The tests of the method as it's run here weren't blind: the calculation, and our rules for which values count, were refined after results on those cases had been seen, though nothing was fitted to them. With earlier builds and no larger supercell, a blind test missed our pass mark on 20 donors, whose depths were 0.15 eV from measured ones on average (75% of the mean depth). Formation energies were checked only for 8 interstitial 3d metals in Si, and were 0.43 eV (16%) from measured ones on average, and mostly too low.", "formation_energies": "They are VASP's, all raised by 0.12 eV, which is our DFT code's difference from it on single points at a charge of +1, each with its own elements. That is because VASP's PAW files here are lighter."}, "values": {"host_band_gap_in_HSE06_eV": 3.88, "stable_charges": [1, -1], "transition_levels": [{"charges": "+1/-1", "above_valence_band_eV": 2.87, "below_conduction_band_eV": 1.01}], "formation_energy_with_fermi_level_at_valence_band_top_eV": {"+1": 1.21, "0": 4.26, "-1": 6.94}, "formation_energy_with_fermi_level_in_mid_gap_eV": 3.15, "growth_for_these_energies": {"favours_the_defect": "most", "chemical_potentials_from_elements_at_0_K_eV": {"P": -3.52, "Ti": -5.26}, "in_equilibrium_with": ["the phases into which the crystal would decompose, in its place", "elemental Pb", "solid PbO from the Materials Project", "solid Pb₈O₅(PO₄)₂ from the Materials Project", "solid PbTiO₃ from the Materials Project"]}, "capture_of_a_carrier": {"charge_before": -1, "captures": "hole", "zero_phonon_line_eV": 2.68, "relaxation_energy_eV": 1.62, "mean_phonon_energy_meV": null, "huang_rhys_factor": null, "classical_barrier_to_nonradiative_capture_eV": null, "emission_peak_if_radiative_eV": 1.06, "emission_width_at_300_K_eV": null}}, "bader_charges": {"method": "Bader's partition of r²SCAN's density in our DFT code, on VASP's structures and spins, in units of e. They are usually much smaller than formal charges.", "by_the_cell's_charge": {"+1": {"guest": 3.64, "atom_that_it_replaces": 2.35, "nearest_neighbours": [{"element": "O", "count": 6, "mean_charge": -1.42, "in_the_perfect_crystal": -1.3}]}, "−1": {"guest": 2.67, "atom_that_it_replaces": 2.35, "nearest_neighbours": [{"element": "O", "count": 3, "mean_charge": -1.54, "in_the_perfect_crystal": -1.29}]}}}, "second_code": {"method": "Our DFT code repeated the stable states in r²SCAN as single points on VASP's structures and spins, with its own PAW files and its own energies of the elements. It then searched each for a lower electronic state, with the spin free and the atoms held. The structures, the band edges, any change in a larger supercell and any hydrogen-like estimate are taken from the first calculation, so those aren't checked.", "levels_above_valence_band": {"(+1/−1)": {"VASP_eV": 2.87, "dft_eV": 2.84, "difference_as_percent_of_the_gap": -0.6}}, "formation_energy_from_the_elements_in_mid_gap": {"VASP_eV": 4.76, "dft_eV": 4.88, "difference_as_percent": 2.5}, "search_by_charge": {"+1": "It found no state more than 0.05 eV lower.", "−1": "It found no state more than 0.05 eV lower."}}}, "HSE06": {"method": {"name": "HSE06 supercell at one k-point, with the atoms relaxed from where r²SCAN left them after a search in PBEsol, and corrected for its size, with r²SCAN's changes of energy in a larger supercell of 130 atoms", "program": "Our DFT code, after the semilocal runs in VASP 6.6.1, with our own scripts for the search, the relaxations and the size correction", "known_error": "As it's run here, 19 levels of single donors were 0.10 eV from measured ones on average, or 32% of their mean depth. It gave no value for 1 more, which may be the harder ones. The tests of the method as it's run here weren't blind: the calculation, and our rules for which values count, were refined after results on those cases had been seen, though nothing was fitted to them. With an earlier build of VASP, no larger supercell and the atoms held, a blind test missed our pass mark on 20 donors, whose depths were 0.13 eV from measured ones on average (59% of the mean depth)."}, "values": {"host_band_gap_eV": 3.92, "stable_charges": [1, -1], "transition_levels": [{"charges": "+1/-1", "above_valence_band_eV": 2.75, "below_conduction_band_eV": 1.17}]}}, "DD-RSH-CAM": {"method": {"name": "DD-RSH-CAM supercell at one k-point, with the atoms relaxed from where r²SCAN left them after a search in PBEsol, and corrected for its size, with r²SCAN's changes of energy in a larger supercell of 130 atoms", "program": "Our DFT code, after the semilocal runs in VASP 6.6.1, with our own scripts for the search, the relaxations and the size correction", "known_error": "As it's run here, 20 levels of single donors were 0.15 eV from measured ones on average, or 50% of their mean depth, and mostly too deep. The tests of the method as it's run here weren't blind: the calculation, and our rules for which values count, were refined after results on those cases had been seen, though nothing was fitted to them. With an earlier build of VASP, no larger supercell and the atoms held, a blind test missed our pass mark on 17 donors, whose depths were 0.19 eV from measured ones on average (79% of the mean depth)."}, "values": {"host_band_gap_eV": 4.42, "stable_charges": [1, -1], "transition_levels": [{"charges": "+1/-1", "above_valence_band_eV": 2.84, "below_conduction_band_eV": 1.58}]}}}, "agreement": "The functionals r²SCAN, HSE06 and DD-RSH-CAM agree that this defect can turn positive (a donor level) or negative (an acceptor level), and that it is stable at a charge of +1 and −1. A level counts here however deep it is, and needn't dope the crystal. The one level that can be compared is (+1/−1): r²SCAN, HSE06 and DD-RSH-CAM put it 74%, 70% and 64% of the way up their gaps, and differ by 10% of the gap. These results aren't independent: the hybrids start from r²SCAN's structures and spins, or from each other's, and try no other charge, and r²SCAN takes HSE06's band edges.", "formation_energy_from_the_elements_in_mid_gap": {"about": "The guest comes from its element at 0 K, and any atom that it replaces returns to its own, so no compound limits their chemical potentials. The Fermi level is in the middle of HSE06's gap, and each method has its own lowest charge there. The elements have r²SCAN's structures and magnetic orders in each method, but for weak moments and moves worth under 0.05 eV, and any change that r²SCAN found in a larger supercell is added in each. Unless it's noted otherwise, the r²SCAN and rev-vdW-DF2 values are VASP's, shifted by our DFT code's difference from it on single points in r²SCAN. The HSE06 value comes from the same code and supercells as its levels, with no dispersion forces. The rev-vdW-DF2 value comes from single points in VASP on r²SCAN's structures and spins, at each charge within 0.5 eV of the lowest in r²SCAN. HSE06's and rev-vdW-DF2's formation energies haven't been checked against measurements. HSE06's value rests on elemental Ti, and a hybrid is poorly suited to a metal with partly filled d bands.", "r²SCAN": {"program": "VASP, shifted towards our DFT code", "charge": 1, "energy_eV": 4.88}, "HSE06": {"program": "our DFT code", "charge": 1, "energy_eV": 4.88, "by_charge_with_fermi_level_at_valence_band_top_eV": {"+1": 2.92, "−1": 8.43}}, "rev-vdW-DF2": {"program": "VASP, shifted towards our DFT code", "charge": 1, "energy_eV": 4.58}, "agreement": {"on_the_sign": "they agree", "spread_eV": 0.3, "spread_as_percent_of_the_mean_size": 6}}, "explaining_quantities": {"about": "These are for the first supercell, and the charges that came out stable, except those whose energy is only an estimate. Each functional relaxes from the last one's structure, and stops once it's predicted to gain under 8 meV more (16 in r²SCAN, after its first step), so distances may be a few hundredths of an Å off its own minimum, or still the last one's. One k-point can split bonds that should be equal, by as much as 6% for a soft centre in a narrow gap, and so a splitting of that size doesn't show a real distortion. A guest's move off its site may be false too. Orbitals are Kohn–Sham ones at the supercell's one k-point, which misses the band edges, and count from that functional's own valence-band top with no correction for the cell's charge, so they aren't transition levels. The nearest atoms needn't all be bonded.", "host_band_edges_on_r²SCAN's_structure_with_the_mean_potentials_aligned": {"r²SCAN": {"valence_band_top_eV": 0.0, "conduction_band_bottom_eV": 2.99}, "HSE06": {"valence_band_top_eV": -0.43, "conduction_band_bottom_eV": 3.45}}, "host_static_permittivity_in_r²SCAN_principal_values": [30.0, 177.4, 177.4], "r²SCAN": {"moments_and_shares": "within VASP's atomic spheres", "nearest_atoms_of_the_replaced_atom_Å": {"O": [1.9, 1.9, 1.9, 2.07, 2.07, 2.07]}, "by_charge": {"+1": {"nearest_atoms_Å": {"O": [1.7, 1.7, 1.71, 1.84, 1.85, 1.85]}, "guest_off_its_site_Å": 0.11, "largest_move_of_a_host_atom_Å": 0.27, "the_cell's_moment_μB": 0, "highest_filled_orbital": {"eV": -0.21, "percent_on_the_guest": 0}, "lowest_empty_orbital": {"eV": 3.06, "percent_on_the_guest": 0}}, "-1": {"nearest_atoms_Å": {"O": [1.55, 1.55, 1.56, 3.35], "Pb": [2.61, 3.37]}, "guest_off_its_site_Å": 1.42, "largest_move_of_a_host_atom_Å": 0.52, "the_cell's_moment_μB": 0, "highest_filled_orbital": {"eV": 0.95, "percent_on_the_guest": 15}, "lowest_empty_orbital": {"eV": 3.15, "percent_on_the_guest": 0}}}}, "HSE06": {"moments_and_shares": "Hirshfeld's and Voronoi's, in our DFT code", "nearest_atoms_of_the_replaced_atom_Å": {"O": [1.88, 1.88, 1.89, 2.09, 2.09, 2.09]}, "by_charge": {"+1": {"nearest_atoms_Å": {"O": [1.68, 1.68, 1.69, 1.86, 1.87, 1.87]}, "guest_off_its_site_Å": 0.14, "largest_move_of_a_host_atom_Å": 0.29, "the_cell's_moment_μB": 0, "highest_filled_orbital": {"eV": -0.22, "percent_on_the_guest": 0}, "lowest_empty_orbital": {"eV": 4.07, "percent_on_the_guest": 0}}, "-1": {"nearest_atoms_Å": {"O": [1.56, 1.56, 1.56, 3.38], "Pb": [2.59, 3.36]}, "guest_off_its_site_Å": 1.42, "largest_move_of_a_host_atom_Å": 0.54, "the_cell's_moment_μB": 0, "highest_filled_orbital": {"eV": 0.94, "percent_on_the_guest": 22}, "lowest_empty_orbital": {"eV": 4.11, "percent_on_the_guest": 0}}}}, "DD-RSH-CAM": {"moments_and_shares": "Hirshfeld's and Voronoi's, in our DFT code", "nearest_atoms_of_the_replaced_atom_Å": {"O": [1.88, 1.88, 1.88, 2.09, 2.09, 2.1]}, "by_charge": {"+1": {"nearest_atoms_Å": {"O": [1.65, 1.65, 1.66, 1.85, 1.87, 1.89]}, "guest_off_its_site_Å": 0.18, "largest_move_of_a_host_atom_Å": 0.36, "the_cell's_moment_μB": 0, "highest_filled_orbital": {"eV": -0.17, "percent_on_the_guest": 0}, "lowest_empty_orbital": {"eV": 4.76, "percent_on_the_guest": 0}}, "-1": {"nearest_atoms_Å": {"O": [1.54, 1.54, 1.55, 3.37], "Pb": [2.59, 3.35]}, "guest_off_its_site_Å": 1.41, "largest_move_of_a_host_atom_Å": 0.58, "the_cell's_moment_μB": 0, "highest_filled_orbital": {"eV": 1.0, "percent_on_the_guest": 22}, "lowest_empty_orbital": {"eV": 4.75, "percent_on_the_guest": 1}}}}}, "structure": {"host": {"relaxed_in": "r²SCAN", "relaxed_by": "our DFT code", "cell": {"a": 5.734, "c": 14.243}, "sites": [["Pb", "3a", 0, 0, 0], ["Pb", "3a", 0, 0, 0.4975], ["Zr", "3a", 0, 0, 0.7297], ["Ti", "3a", 0, 0, 0.2297], ["O", "9b", 0.1667, 0.8333, 0.2936], ["O", "9b", 0.1768, 0.8232, 0.7988]], "starting_structure": "a calculated one from the Materials Project"}, "defect_in_r²SCAN": {"supercell_vectors_Å": [[5.734, -6.621, -4.748], [-2.867, 8.276, -4.748], [5.734, 6.621, 4.748]], "the_16_nearest_atoms_from_the_guest_by_charge_Å": {"+1": [["O", -0.01, 1.45, 0.88], ["O", 1.26, -0.72, 0.89], ["O", -1.27, -0.73, 0.88], ["O", 0.0, -1.42, -1.16], ["O", -1.24, 0.72, -1.16], ["O", 1.24, 0.72, -1.16], ["Pb", 0.02, 0.01, -3.31], ["Pb", 0.0, 3.25, -0.82], ["Pb", 2.85, -1.6, -0.82], ["Pb", -2.85, -1.63, -0.83], ["Pb", 0.0, -3.24, 1.54], ["Pb", -2.83, 1.66, 1.55], ["Pb", 2.84, 1.65, 1.56], ["Pb", 0.03, 0.05, 3.88], ["Zr", 0.0, -3.25, -2.23], ["Zr", -2.81, 1.65, -2.24]], "-1": [["O", 1.3, -0.73, -0.43], ["O", 0.02, 1.49, -0.45], ["O", -1.28, -0.74, -0.49], ["Pb", -0.29, -0.17, 2.58], ["O", 1.42, 0.83, -2.91], ["Pb", -2.91, 1.71, 0.05], ["O", 0.02, -1.62, -2.96], ["O", -1.43, 0.82, -2.97], ["O", -2.74, 0.07, 2.02], ["Pb", 2.98, 1.69, 0.02], ["Pb", -0.03, -3.43, 0.03], ["O", -1.32, -2.44, 2.02], ["O", -1.47, 2.39, 2.03], ["O", 1.52, 2.4, 1.98], ["Zr", 2.85, -1.7, 1.01], ["Zr", 0.0, 3.33, 1.02]]}}}, "notes": {"on all the methods": ["Charges from +1 to −1 were calculated, in a supercell of 60 atoms whose images lie 10.0 Å apart. There, at one mean-value k-point, away from Γ, VASP relaxed 47 defect structures with PBEsol, and then, with r²SCAN, the best at each charge that the defect held. A relaxation stops, often at its first step in the second functional, once it is predicted to gain under 4 meV more in the first or 8 meV in the second (16 after its first step), and that gain is counted. One that runs out of steps may have up to 50 meV left. The size correction (after Kumagai and Oba) uses a static permittivity of 30 to 177 by axis. Of the structures in PBEsol, 28 began from random distortions, at charges of +1, 0 and −1, and eight of these came to no usable end. Where PBEsol left other forms near the best there, the lowest few were relaxed in r²SCAN too. Last, two in PBEsol began from the best structure of a nearby charge. That stage, with its finds carried to nearby charges, lowered the first supercell's own state by 0.12 eV at 0 and 0.27 eV at −1. Since the first supercell's size can decide between close structures, one more of them, at a charge of +1, was relaxed in r²SCAN in a larger one too. No clearly lower state came of that.", "Only the nearest neighbours are listed, so longer bonds may be left out.", "Every value leaves out spin–orbit coupling, which in r²SCAN narrows the host's gap by 0.03 eV (1%).", "The host was relaxed with its symmetry kept. On a coarser k-mesh that both codes took, VASP's gap with the supercell's PAW files differs from our DFT code's in HSE06 by −0.056 eV (−1.4%), and in DD-RSH-CAM by +0.013 eV (+0.3%). The conduction-band bottom is set by our DFT code's gap, so depths below it from VASP's cells would change by as much against VASP's own.", "DD-RSH-CAM's share of exact exchange comes from the electronic permittivity in r²SCAN, and wasn't made self-consistent. Fitted to the screening in the random-phase approximation on r²SCAN's bands, its inverse range is 1.40 Å⁻¹.", "The search can still miss a lower structure. In 91 settled defects of a random sample, twelve further random starting structures at each charge that they held lowered the least energy at some Fermi level by over 0.1 eV in 11, in r²SCAN's first supercell. The median of those falls was 0.4 eV (17% of the gap), and the largest 1.9 eV. Counting unstable charges too, 27 of 424 states fell by over 0.1 eV. This record's values include no such further random structures.", "At a charge of 0 and −1, the stage with random starts replaced the search's earlier state, for a gain of under 0.5 eV. That earlier state didn't go on to any larger supercell or hybrid, where it could be the lower. ", "To scale any error here, 0.1 eV is 2.6% of this crystal's gap in HSE06. The tests and other runs of ours that the methods' notes cite mostly used earlier builds of the programs."], "on r²SCAN": ["Aligned by the mean electrostatic potential, HSE06's valence-band top lies 0.43 eV below r²SCAN's, and its conduction-band bottom 0.46 eV above r²SCAN's, whose gap is 2.99 eV with the supercell's settings. Unless it is said below, a deep level stays put while those edges move, so its depth changes by that edge's shift.", "With r²SCAN, VASP also relaxed the states that are stable or nearly so in a larger supercell, of 130 atoms whose images lie 12.8 Å apart, and corrected them likewise. That changed their energies by +0.03 eV at +1, −0.04 eV at 0 and +0.02 eV at −1. The results include those changes, while the structures and the relaxation that follows a capture are the first cell's. Any other charge takes the change of the nearest one that was repeated. Counting from the valence-band top, the first cell alone gave (+1/−1) at 2.87 eV.", "The level (+1/−1) takes more than one electron at once (negative U), and there the charge 0 lies 0.19 eV higher.", "At a charge of +1, it has 6 O at 1.70 to 1.85 Å, where Ti had 6 O at 1.89 to 2.09 Å. At a charge of −1, it has 3 O at 1.56 Å, where Ti had 6 O at 1.89 to 2.09 Å (of which 3 O are now 3.35 to 3.40 Å away), and lies 1.4 Å off the site.", "These energies put the crystal 31 meV per atom above its competing phases of other formulas, so it is taken as level with them, which narrows the chemical potentials' range or fixes them.", "At a charge of −1 the defect can capture a hole from the valence-band top, which frees 2.68 eV. The atoms then move, by 15.4 amu^½ Å in mass-weighted distance, and give 1.62 eV to phonons, so the emission peaks at 1.06 eV. Of that relaxation, 0.27 eV is the correction for the cell's size, mostly for the ions' polarisation beyond it. The motion and its forces are only those within the cell. Any error in HSE06's gap passes into these energies. So this capture's relaxation probably includes a step from one well to another, which one pair of parabolas doesn't describe, and no phonon energy, Huang–Rhys factor, barrier or width is given. This capture is at the level (0/−1), 2.68 eV above the valence-band top and 1.20 eV below the conduction-band bottom. That isn't among the levels above, since the state at a charge of 0 misses being stable by 0.19 eV where it comes nearest. In that state, with one unpaired electron and 47% of the atoms' spin on one P, it has 3 O at 1.57 Å, where Ti had 6 O at 1.89 to 2.09 Å (of which 3 O are now 2.56 Å away), and lies 0.5 Å off the site. In our tests of an earlier version of this method in GaN, emission peaks were 0.15 to 0.9 eV too low, or 4 to 26% of its gap.", "O₂ is taken as no richer than at 1000 K and 1 bar, and all else is at 0 K.", "In such a compound of Pb and Ti, HSE06's gap may be too wide as well as too narrow, and the levels' depths err with it. The edges' error also passes into the formation energies of charged states, and of those with a shallow or localised carrier.", "The chemical potentials rest on energies at 0 K in r²SCAN, by our DFT code, of the elements, the host and any competing phases, each relaxed within its symmetry and searched for lower magnetic states in small cells. Those phases were picked from lists of known and predicted crystals by earlier calculations and learned potentials' estimates, so one may have been missed. Unmeasured cells that seem to be only the host with a little of the guest weren't counted."], "on HSE06": ["Our DFT code then relaxed the perfect cell and four of the defect's structures in HSE06, on the same lattice. The perfect cell's atoms moved by up to 0.04 Å, which gained 0.07 eV, and the defect's structures were given the same moves beforehand. The valence-band top and the gap of 3.92 eV are HSE06's by our DFT code for the crystal's own cell, whose atoms were relaxed likewise, but on a k-mesh and with its symmetry kept. That widened the gap by 0.04 eV.", "At each structure's end our DFT code searched for a lower electronic state, with the net spin free. The atoms were held in that search, so it can miss a state that is lower only once they have moved. For the states that count it found none more than 0.03 eV lower.", "With r²SCAN, VASP also relaxed the states that are stable or nearly so in a larger supercell, of 130 atoms whose images lie 12.8 Å apart, and corrected them likewise. That changed their energies by +0.03 eV at +1, −0.04 eV at 0 and +0.02 eV at −1. HSE06 wasn't run in that cell, and its energies at those charges are given the same changes. Any other charge takes the change of the nearest one that was repeated.", "As the Fermi level rises through the gap, the defect's charge goes from +1 to −1. (+1/−1) lies 2.75 eV above the valence-band top and 1.17 eV below the conduction-band bottom. It takes more than one electron at once (negative U), and there the charge 0 lies 0.28 eV higher.", "Counting from the valence-band top, the study from r²SCAN's energies, in HSE06's gap of 3.88 eV on r²SCAN's structure, has (+1/−1) at 2.87 eV.", "At a charge of +1, it has 6 O at 1.68 to 1.87 Å, where Ti had 6 O at 1.87 to 2.11 Å. At a charge of −1, it has 3 O at 1.56 Å, where Ti had 6 O at 1.87 to 2.11 Å (of which 3 O are now 3.39 to 3.43 Å away), and lies 1.4 Å off the site.", "The defect's own relaxation in HSE06 gained 0.04 eV at +1, 0.05 eV at 0 and 0.05 eV at −1.", "The following capture's numbers are only for information, and aren't settled, since one of its two states isn't counted as stable. At a charge of −1 the defect can capture a hole from the valence-band top, which frees 2.48 eV. The atoms then move, by 16.1 amu^½ Å in mass-weighted distance, and give 1.62 eV to phonons, so the emission peaks at 0.86 eV. Of that relaxation, 0.27 eV is the correction for the cell's size, mostly for the ions' polarisation beyond it. The motion and its forces are only those within the cell. Any error in HSE06's gap passes into these energies. So this capture's relaxation probably includes a step from one well to another, which one pair of parabolas doesn't describe, and no phonon energy, Huang–Rhys factor, barrier or width is given. This capture is at the level (0/−1), 2.48 eV above the valence-band top and 1.44 eV below the conduction-band bottom. That isn't among the levels above, since the state at a charge of 0 misses being stable by 0.28 eV where it comes nearest. In that state, with one unpaired electron and 51% of the atoms' spin on one P, it has 3 O at 1.57 Å, where Ti had 6 O at 1.87 to 2.11 Å (of which 3 O are now 2.59 Å away), and lies 0.5 Å off the site.", "In such a compound of Pb and Ti, HSE06's gap may be too wide as well as too narrow, and the levels' depths err with it."], "on DD-RSH-CAM": ["Our DFT code then relaxed the perfect cell and four of the defect's structures in DD-RSH-CAM, on the same lattice. The perfect cell's atoms moved by up to 0.06 Å, which gained 0.17 eV, and the defect's structures were given the same moves beforehand. The valence-band top and the gap of 4.42 eV are DD-RSH-CAM's by our DFT code for the crystal's own cell, whose atoms were relaxed likewise, but on a k-mesh and with its symmetry kept. That widened the gap by 0.05 eV. DD-RSH-CAM's share of exact exchange falls from 100% at short range to 16% at long range, which is the inverse of the crystal's electronic permittivity, and is half way between at 0.3 Å. Where a band edge is made of d levels whose shell isn't full, DD-RSH-CAM's gap can be far too wide: by 1 to 3 eV in the monoxides from MnO to NiO (Liu et al., 2020, J. Phys.: Condens. Matter 32, 015502). In our tests it is 0.7 eV too wide in TiO₂, whose shell is empty, and in LiCoO₂, whose cobalt has no moment, it is 6.5 eV where HSE06 gives 4.2.", "At each structure's end our DFT code searched for a lower electronic state, with the net spin free. The atoms were held in that search, so it can miss a state that is lower only once they have moved. For the states that count it found none more than 0.03 eV lower.", "With r²SCAN, VASP also relaxed the states that are stable or nearly so in a larger supercell, of 130 atoms whose images lie 12.8 Å apart, and corrected them likewise. That changed their energies by +0.03 eV at +1, −0.04 eV at 0 and +0.02 eV at −1. DD-RSH-CAM wasn't run in that cell, and its energies at those charges are given the same changes. Any other charge takes the change of the nearest one that was repeated.", "As the Fermi level rises through the gap, the defect's charge goes from +1 to −1. (+1/−1) lies 2.84 eV above the valence-band top and 1.58 eV below the conduction-band bottom. It takes more than one electron at once (negative U), and there the charge 0 lies 0.10 eV higher.", "Counting from the valence-band top, the study from r²SCAN's energies, in HSE06's gap of 3.9 eV, has (+1/−1) at 2.87 eV. That puts (+1/−1) 1.01 eV below HSE06's conduction-band bottom.", "At a charge of +1, it has 6 O at 1.65 to 1.89 Å, where Ti had 6 O at 1.86 to 2.11 Å. At a charge of −1, it has 3 O at 1.55 Å, where Ti had 6 O at 1.86 to 2.11 Å (of which 3 O are now 3.43 to 3.45 Å away), and lies 1.4 Å off the site.", "The defect's own relaxation in DD-RSH-CAM gained 0.11 eV at +1, 0.17 eV at 0 and 0.14 eV at −1.", "The following capture's numbers are only for information, and aren't settled, since one of its two states isn't counted as stable. At a charge of −1 the defect can capture a hole from the valence-band top, which frees 2.74 eV. The atoms then move, by 16.1 amu^½ Å in mass-weighted distance, and give 1.62 eV to phonons, so the emission peaks at 1.12 eV. Of that relaxation, 0.28 eV is the correction for the cell's size, mostly for the ions' polarisation beyond it. The motion and its forces are only those within the cell. Any error in DD-RSH-CAM's gap passes into these energies. So this capture's relaxation probably includes a step from one well to another, which one pair of parabolas doesn't describe, and no phonon energy, Huang–Rhys factor, barrier or width is given. This capture is at the level (0/−1), 2.74 eV above the valence-band top and 1.68 eV below the conduction-band bottom. That isn't among the levels above, since the state at a charge of 0 misses being stable by 0.10 eV where it comes nearest. In that state, with one unpaired electron and 52% of the atoms' spin on one P, it has 3 O at 1.55 Å, where Ti had 6 O at 1.86 to 2.11 Å (of which 3 O are now 2.67 to 2.69 Å away), and lies 0.6 Å off the site."]}, "run_times": ["HSE06 single point, with a search for lower states, in our DFT code, 2 runs (60 atoms): 232 to 361 s each on 8 vCPUs (AMD EPYC, Intel Xeon).", "HSE06 relaxation, with a search for lower states, in our DFT code, 6 runs (60 atoms): 218 to 1,337 s each on 8 vCPUs (AMD EPYC, Intel Xeon).", "HSE06 band edges of the host in our DFT code (10 atoms): 26 s on 16 vCPUs (AMD EPYC).", "HSE06 relaxation of the host's own cell in our DFT code (10 atoms): 149 s on 8 vCPUs (Intel Xeon).", "HSE06 band edges of the host in our DFT code (10 atoms): 80 s on 8 vCPUs (Intel Xeon).", "DD-RSH-CAM single point, with a search for lower states, in our DFT code, 2 runs (60 atoms): 514 to 562 s each on 8 vCPUs (AMD EPYC).", "DD-RSH-CAM relaxation, with a search for lower states, in our DFT code, 7 runs (60 atoms): 348 to 2,127 s each on 8 vCPUs (AMD EPYC, Intel Xeon).", "DD-RSH-CAM band edges of the host in our DFT code (10 atoms): 46 s on 16 vCPUs (AMD EPYC).", "DD-RSH-CAM relaxation of the host's own cell in our DFT code (10 atoms): 126 s on 8 vCPUs (AMD EPYC).", "DD-RSH-CAM band edges of the host in our DFT code (10 atoms): 94 s on 8 vCPUs (AMD EPYC).", "HSE06 single point of a reference in our DFT code, 2 runs (2 to 4 atoms): 20 to 37 s each on 8 vCPUs (AMD EPYC).", "r²SCAN single point, with a search for lower states, in our DFT code, 3 runs (60 atoms): 42 to 44 s each on 8 vCPUs (AMD EPYC).", "r²SCAN single point of a reference in our DFT code, 2 runs (2 to 4 atoms): 3 to 6 s each on 8 vCPUs (AMD EPYC)."]}